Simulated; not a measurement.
{"formula": "MnIr", "space_group": "P4/mmm", "property": "pair of antisites", "of": {"defect": "Ir and Mn on each other's sites", "charge": 0}, "method": {"name": "r²SCAN supercell, relaxed in a fixed cell", "program": "dft", "known_error": "It wasn't checked against measurement; in seven tests a larger cell changed it by up to 0.34 eV, and may change it by more where the two atoms aren't neighbours or leave their sites."}, "notes": ["Two nearby atoms of unlike elements, from among Ir and Mn, were exchanged in an antiferromagnetic supercell of 64 atoms that repeats every 10.6 Å, and all atoms were relaxed in the fixed cell.", "The values leave out spin–orbit coupling.", "The remaining notes are on the crystal's structure and ground state.", "r²SCAN can give a metal moments that are too large, or that the real one lacks, and can choose the wrong order.", "r²SCAN's large moments on Mn made several metals' volumes over 5% too large in our tests."], "structure": {"cell": {"a": 2.739, "c": 3.613}, "sites": [["Mn", "1a", 0, 0, 0], ["Ir", "1d", 0.5, 0.5, 0.5]], "relaxed_in": "r²SCAN", "starting_structure": "a measured one from the Crystallography Open Database"}, "values": {"energy_to_exchange_two_nearby_atoms_eV": 1.31}, "ground_state": {"method": "r²SCAN", "program": "dft", "energy_above_hull_meV_per_atom": 0, "magnetic_order": "antiferromagnetic"}, "notes_on_the_results": {"notes": ["The pair is Ir–Mn (2.65 Å), whose exchange takes 1.31 eV.", "The mean distance to the atoms that were nearest to each site goes from 2.68 to 2.68 Å with Mn on Ir's site and from 2.68 to 2.67 Å with Ir on Mn's site.", "The exchanged atoms' moments: Mn +3.5 μB, against +3.4 on its own site; Ir +0.4 μB, against +0.0 on its own site. Each is counted in a sphere whose size follows the atom's shortest bond, so part of a change can come from that. It has a net moment of 1.84 μB.", "A learned potential (PET-OMat) gave DFT its first guess, and found no other low minimum by pushing the atoms around this pair, leaving aside any in which it goes back."]}, "run_times": {"this_property": ["The learned potential PET-OMat, relaxations of a supercell with an antisite pair (64 atoms, 1 defect position): 13 s on 16 vCPUs (AMD EPYC).", "r²SCAN relaxation in a fixed cell, 2 runs (64 atoms, 16 k-points, spin-polarised): 9.5 min (5 steps) and 18 min (4 steps) on 16 vCPUs.", "r²SCAN single point, 3 runs (64 atoms, 16 k-points, spin-polarised): 4.9 to 11 min each on 16 vCPUs (Intel Xeon), summing to 22 min.", "r²SCAN single point, 2 runs (4 atoms, spin-polarised): 4 s (256 k-points) and 24 s (3,072 k-points) on 4 vCPUs (Intel Xeon).", "r²SCAN single point (64 atoms, 192 k-points, spin-polarised): 34 min on 32 vCPUs (AMD EPYC).", "Together these used 31 vCPU-hours.", "Its runs, timed or not, include those on the perfect crystal."]}}